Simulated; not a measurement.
{"formula": "GeSb2Te4", "space_group": "R3m", "property": "point defect", "of": {"defect": "Sb vacancy", "site": ["Sb", "3a", 0, 0, 0.5739]}, "method": {"name": "HSE06 supercell at one k-point, with the atoms held where r²SCAN+rVV10 left them after a search in PBEsol, and corrected for its size", "program": "VASP 6.6.1, with our DFT code for the band gap and the permittivities, and pydefect 0.10.1 for the correction", "known_error": "This sort of defect wasn't checked systematically, but donors' levels deeper than 0.1 eV were 0.3 eV from measured ones on average, and anion vacancies' 0.5 eV."}, "notes": ["Charges from +1 to −3 were calculated, in a supercell of 49 atoms whose images lie 11.2 Å apart. There, at one mean-value k-point, away from Γ, VASP relaxed 20 defect structures with PBEsol, and then, with r²SCAN+rVV10, the best at each charge that the defect held. A relaxation stops, often at its first step in the second functional, once it is predicted to gain under 4 meV more in the first or 8 meV in the second, and that gain is counted. One that runs out of steps may have up to 50 meV left. The size correction (after Kumagai and Oba) uses a static permittivity of 34 to 156 by axis, from our DFT code's perturbation theory with r²SCAN. That functional gives this crystal a direct gap of only 0.25 eV, so the permittivity is a rough one, from a coarse k-mesh that avoids the points of high symmetry. Of two sites it is on the one that is lowest at a charge of −3, by 0.34 eV in PBEsol. Its other charges were started only there, and on another site its levels may differ.", "At a charge of −1 or above, the vacancy's holes can bond the anions around it in many ways. So further starting structures brought those anions together, or moved one towards the empty site. The most promising new structures, if any, were also relaxed in r²SCAN+rVV10, and count where it finds them clearly lower. A still lower one isn't ruled out.", "A shallow level's depth isn't the hybrid's own, since the model takes its mass and permittivity from the study in r²SCAN.", "The remaining notes are on the crystal's structure and ground state.", "Without spin–orbit coupling, a narrow gap in r²SCAN+rVV10 of a compound of Sb, Te, Hg or Tl can be too wide as well as too narrow.", "With spin–orbit coupling a gap in r²SCAN+rVV10 is usually too narrow, so it needn't be nearer the real one than the gap without."], "caution": "Some of these results are doubtful; see the notes after them.", "structure": {"cell": {"a": 4.243, "c": 41.948}, "sites": [["Ge", "3a", 0, 0, 0], ["Sb", "3a", 0, 0, 0.1452], ["Sb", "3a", 0, 0, 0.5739], ["Te", "3a", 0, 0, 0.2821], ["Te", "3a", 0, 0, 0.4379], ["Te", "3a", 0, 0, 0.7], ["Te", "3a", 0, 0, 0.8603]], "relaxed_in": "r²SCAN+rVV10", "starting_structure": "a calculated one from the Materials Project"}, "values": {"host_band_gap_eV": 0.4, "stable_charges": [0, -1, -2, -3], "transition_levels": [{"charges": "0/-1", "above_valence_band_eV": 0.0, "below_conduction_band_eV": 0.4, "kind": "shallow acceptor"}, {"charges": "-1/-2", "above_valence_band_eV": 0.0, "below_conduction_band_eV": 0.4, "kind": "shallow acceptor"}, {"charges": "-2/-3", "above_valence_band_eV": 0.0, "below_conduction_band_eV": 0.4, "kind": "shallow acceptor"}]}, "ground_state": {"method": "r²SCAN+rVV10", "program": "our DFT code", "energy_above_hull_meV_per_atom": 15, "magnetic_order": "none"}, "notes_on_the_results": {"notes": ["VASP then ran HSE06 on two of the defect's structures and on the perfect cell, with the atoms held. Those are the states that were stable in r²SCAN or might become so, and the hybrid hasn't tested any other charge. The valence-band top is the perfect cell's highest level, moved by r²SCAN's step from its k-point to the true top, and the gap of 0.4 eV is HSE06's by our DFT code. Spin–orbit coupling is left out, and may narrow that gap by up to a few tenths of an eV.", "As the Fermi level rises through the gap, the defect's charge goes from 0 to −1, then −2, then −3. (0/−1) is shallow: no deeper state of its hole was found, and a hydrogen-like model with a calculated band mass of 0.24 free-electron masses binds it by under 0.01 eV. (−1/−2) is shallow: no deeper state of its hole was found, and a hydrogen-like model with a calculated band mass of 0.24 free-electron masses binds it by under 0.01 eV. (−2/−3) is shallow: no deeper state of its hole was found, and a hydrogen-like model with a calculated band mass of 0.24 free-electron masses binds it by under 0.01 eV. No positive state was found to be stable in the gap.", "Counting from the valence-band top, the study from r²SCAN+rVV10's energies, in the same gap, has (0/−1) shallow, under 0.01 eV from the valence-band top by a hydrogen-like model; (−1/−2) shallow, under 0.01 eV from the valence-band top by a hydrogen-like model; (−2/−3) shallow, under 0.01 eV from the valence-band top by a hydrogen-like model.", "At a charge of −3, its 6 nearest Te (at first 3.00 to 3.14 Å away) move about 0.1 Å inwards.", "In HSE06 some of the charge is in a band at a charge of −2, so that state is left out.", "These further numbers aren't settled. A state at a charge of −2 isn't counted, since some of the charge is in a band. If it is counted, then by HSE06's own states, at −2 and −3, (−2/−3) lies 0.27 eV inside the valence band. The energy of so spread a hole depends on the cell. At its one k-point, the perfect crystal's highest filled level lies 0.30 eV below the valence-band top, and the hole gains up to 0.09 eV by exchange with itself.", "The remaining notes are on the crystal's structure and ground state.", "Another structure of this formula, one from Alexandria in space group R-3m, lies 7 meV per atom below the crystal."]}, "run_times": {"this_property": ["Our DFT code, r²SCAN single point, 2 runs (7 atoms): 5 s (49 k-points) and 8 s (196 k-points) on 4 vCPUs (AMD EPYC 9R45).", "Our DFT code, r²SCAN single point with band energies, 4 runs (7 atoms): from 6 s (121 k-points, bands at 3 k-points) to 14 s (121 k-points, bands at 88 k-points) on 4 vCPUs, summing to 39 s.", "Our DFT code, HSE06 single point with band energies, 2 runs (7 atoms, 100 k-points, bands at 3 k-points): 74 to 80 s each on 16 vCPUs (AMD EPYC).", "Our DFT code, r²SCAN DFPT permittivity and Born charges with their ground state (7 atoms, 49 k-points): 4.8 min on 4 vCPUs (Intel Xeon 6975P-C).", "Our DFT code, r²SCAN DFPT Γ-point phonons with their ground state (7 atoms, 49 k-points): 14 min on 4 vCPUs (AMD EPYC 9R45).", "pydefect, finite-size charge corrections, 23 runs: 2 to 4 s each on 4 vCPUs, summing to 66 s.", "Its runs, timed or not, include those on the perfect crystal, and the semilocal search for the defect's structures."]}}